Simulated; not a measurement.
{"formula": "ScCoZn11", "space_group": "C2/m", "property": "magnetic moments under pressure", "method": {"name": "r²SCAN, from cells of slightly less and more volume with the shape and atoms relaxed, at 0 K", "program": "dft", "known_error": "In our tests of r²SCAN on three strongly magnetic metals, the net moment's fall with pressure was within 12% of the measured one in two of them, but three times too small in YFe₂, and in 29 crystals whose d ln m/d ln V was 1 or more, another meta-GGA found no magnetic order in half, and typically differed by a factor of two in the rest."}, "notes": ["The remaining notes are on the crystal's structure and ground state.", "r²SCAN puts the magnetic metals Cr, Fe and Co too low in energy beside many of their compounds, so one that has been made can seem unstable, most of all where that element is among its competing phases.", "r²SCAN can give a metal moments that are too large, or that the real one lacks, and can choose the wrong order."], "values": {"log_moment_slope_with_log_volume": 2.65, "hydrostatic_bulk_modulus_GPa": 100}, "structure": {"cell": {"a": 4.999, "b": 12.323, "c": 6.53, "beta": 111.98}, "sites": [["Sc", "2a", 0, 0, 0], ["Co", "2c", 0, 0, 0.5], ["Zn", "2d", 0, 0.5, 0.5], ["Zn", "4e", 0.25, 0.25, 0], ["Zn", "8j", 0.1157, 0.3945, 0.2163], ["Zn", "8j", 0.1605, 0.1706, 0.3557]], "relaxed_in": "r²SCAN", "starting_structure": "a calculated one from the Alexandria database"}, "ground_state": {"method": "r²SCAN", "program": "dft", "energy_above_hull_meV_per_atom": 20, "magnetic_order": "antiferromagnetic"}, "notes_on_the_results": {"notes": ["With 2% less and more volume (steps of 0.02 in ln V), and the shape and atoms relaxed, in the same magnetic order, the pressure changes by +2.10 and −1.90 GPa, which is a bulk modulus of 100 GPa. Each 1% of volume changes a by 0.43%, b by 0.31% and c by 0.28%, and the angles too.", "The integral of the spin density's size, which is 0.13 μB per atom, changes by −5.58% when squeezed and by +5.03% when stretched, so d ln m/d ln V is 2.65."]}, "run_times": {"this_property": ["r²SCAN relaxation in a fixed cell, 9 runs (26 atoms, 240 k-points, spin-polarised): from 67 s (1 step) to 9.6 min (3 steps) on 16 vCPUs, summing to 41 min."]}}